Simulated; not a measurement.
{"formula": "ZnAlPSe", "space_group": "R3m", "property": "point defect", "of": {"defect": "Al on Zn's site"}, "method": {"name": "r²SCAN supercell at one k-point, searched from several starting structures in PBEsol, corrected for its size, and set against HSE06's band edges", "program": "VASP 6.6.1, with our DFT code for the band edges and the permittivity, and pydefect 0.10.1 for the correction"}, "notes": ["Charges from +1 to −1 were calculated, in a supercell of 48 atoms whose images lie 10.4 Å apart. There, at one mean-value k-point, away from Γ, VASP relaxed twelve defect structures with PBEsol, and then, with r²SCAN, the best at each charge that the defect held. A relaxation stops, often at its first step in the second functional, once it is predicted to gain under 4 meV more in the first or 8 meV in the second, and that gain is counted. One that runs out of steps may have up to 50 meV left. The size correction (after Kumagai and Oba) uses a static permittivity of 9.4 to 9.6 by axis.", "The remaining notes are on the crystal's structure and ground state.", "The gap in r²SCAN is typically 20 to 30% too narrow, by our tests."], "caution": "Some of these results are doubtful; see the notes after them.", "values": {"host_band_gap_eV": 2.91, "stable_charges": [1, -1], "further_charges_may_be_stable": true, "transition_levels": [{"charges": "+1/-1", "above_valence_band_eV": 2.84, "below_conduction_band_eV": 0.07}], "formation_energy_with_fermi_level_at_valence_band_top_eV": {"+1": -1.47, "-1": 4.21}, "formation_energy_with_fermi_level_in_mid_gap_eV": -0.02, "growth_for_these_energies": {"favours_the_defect": "most", "chemical_potentials_from_elements_at_0_K_eV": {"Al": -0.07, "Zn": 0.0}, "in_equilibrium_with": ["the phases into which the crystal would decompose, in its place", "elemental Zn", "solid ZnSe from the Materials Project", "solid ZnAl₂Se₄ from the Materials Project"]}, "opposite_growth": {"chemical_potentials_from_elements_at_0_K_eV": {"Al": -1.09, "Zn": -0.2}, "in_equilibrium_with": ["the phases into which the crystal would decompose, in its place", "solid AlP from the Materials Project", "solid ZnP₂ from the Materials Project", "solid Zn₃P₂ from the Materials Project"], "adds_to_formation_energy_eV": 0.83}}, "structure": {"cell": {"a": 3.924, "c": 19.337}, "sites": [["Zn", "3a", 0, 0, 0], ["Al", "3a", 0, 0, 0.4908], ["P", "3a", 0, 0, 0.1207], ["Se", "3a", 0, 0, 0.617]], "relaxed_in": "r²SCAN", "starting_structure": "a calculated one, made by putting other elements into a structure from the Materials Project or the Crystallography Open Database and relaxing it with the learned potential PET-OMat"}, "ground_state": {"method": "r²SCAN", "program": "our DFT code", "energy_above_hull_meV_per_atom": 9, "magnetic_order": "none"}, "notes_on_the_results": {"notes": ["Aligned by the mean electrostatic potential, HSE06's valence-band top lies 0.33 eV below r²SCAN's, and its conduction-band bottom 0.10 eV above r²SCAN's, whose gap is 2.49 eV with the supercell's settings. Unless it is said below, a deep level stays put while those edges move, so its depth changes by that edge's shift.", "The level (+1/−1) takes more than one electron at once, but there the charge 0 lies 0.02 eV higher by a hydrogen-like estimate, so near that a negative U isn't shown.", "At a charge of +1, it has 1 P at 2.35 Å and 3 Se at 2.41 Å, where Zn had 1 P at 2.33 Å and 3 Se at 2.46 Å. At a charge of −1, it has 1 P at 2.37 Å, 2 Se at 2.44 Å and 1 Al at 2.70 Å, where Zn had 1 P at 2.33 Å and 3 Se at 2.46 Å (of which 1 Se is now 3.50 Å away), and lies 1.2 Å off the site.", "These energies put the crystal 9 meV per atom above its competing phases of other formulas, which is within the functional's error, so it is taken as level with them, which narrows the chemical potentials' range or fixes them.", "With the Fermi level less than 1.47 eV above the valence-band top its energy is below zero, so it would form until it had pushed the Fermi level back.", "The level (+1/−1) lies so near the conduction-band bottom that the charge −1 may not be stable. Only the nearest neighbours are listed, so longer bonds may be left out. HSE06 often makes so wide a gap too narrow, by a few tenths of an eV or, in the widest, by over 2 eV, so levels may lie further from one edge or both than is given, and one just inside the true gap may be missed. The edges' error also passes into the formation energies of charged states, and of those with a shallow or localised carrier."], "on_the_method": {"known_error": "This sort of defect wasn't checked systematically, but donors' levels deeper than 0.1 eV were 0.4 eV from measured ones on average, and anion vacancies' 0.6 eV; formation energies were 0.5 eV off for Schottky and Frenkel pairs, nearly all in halides, and a like calculation of neutral oxygen vacancies was 0.8 eV off."}}, "run_times": {"this_property": ["Our DFT code, r²SCAN single point (4 atoms, 108 k-points): 4 s on 4 vCPUs (Intel Xeon 6975P-C).", "Our DFT code, HSE06 single point (4 atoms, 108 k-points): 13 s on 16 vCPUs (AMD EPYC).", "Our DFT code, r²SCAN single point with band energies (4 atoms, 256 k-points, bands at 4 k-points): 7 s on 4 vCPUs (AMD EPYC).", "Our DFT code, r²SCAN DFPT Γ-point phonons, permittivity and Born charges with their ground state (4 atoms, 196 k-points, further k-points of its own for the field's response): 34 s on 4 vCPUs (AMD EPYC).", "pydefect, finite-size charge corrections, 11 runs: 2 to 3 s each on 4 vCPUs (AMD EPYC), summing to 24 s.", "Its runs, timed or not, include those on the perfect crystal, and any on an element, but not those behind its hull of competing phases."]}}